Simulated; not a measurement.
{"material": "amorphous Al₀.₆Mg₀.₄O₁.₃ on SiGe", "family": "amorphous insulators on silicon, germanium and other cubic channels", "design": {"channel": "SiGe", "host": "Al", "guest": "Mg", "share": 0.4, "nitrogen": 0}, "what": "one periodic stack of amorphous Al₀.₆Mg₀.₄O₁.₃ and SiGe(001), with two interfaces", "formula": "Al38Mg25Ge44O98Si44", "method": "A stack is periodic, with two abrupt interfaces on SiGe(001), and has no native oxide, interlayer, hydrogen or fixed charge. The insulator has just enough extra anions to take the electrons of the faces' cut bonds. The channel is an unstrained, ordered cell of eight atoms, and not a random alloy. The insulator was melted and quenched between the faces by the learned potential PET-MAD, with every mass set to 25 u, under restraints that keep the channel whole, its back bonds free of anions, the anions apart and the film unpolarised. Then r²SCAN relaxed it for up to about eight steps at one k-point, with the channel's inner planes held, and lined up the two sides by the potentials at their atoms. The insulator's edges are medians over 6 cells of the glass alone, which PET-MAD quenched and r²SCAN relaxed. They are from PBE0 with 1/ε∞ of exact exchange, in one snapshot of PET-MAD's zero-point and 300 K vibrations. The channel's edges are HSE06's at r²SCAN's lattice, with the valence edge raised as spin–orbit coupling raises r²SCAN's. The code is our DFT code, but for the channel's lattice and spin–orbit shift and the glass's ε∞, which are VASP's.", "check_against_measurements": {"summary": "This method failed its check, against internal photoemission from one group on 12 channels and photoemission from seven groups on silicon. Between channels, a change in the insulator's conduction edge over the channel's valence edge was 0.68 eV off (root mean square), where 0.5 was allowed and predicting no change gives 0.70. A change of insulator was 0.69 eV off for electrons, against 0.64, and 0.87 for holes, against 0.92. Without silica, both were about twice as far off as predicting no change. Against internal photoemission, the conduction edges of insulators other than silica lay 0.5 eV too low on silicon, on average, and 0.5 eV too high on germanium. Barriers for holes were 0.7 eV too high on average, and Al₂O₃'s and HfO₂'s on silicon 0.9 to 2.3 eV too high. Nine of the alloy channels weren't compared, SiGe among them. The channel's gap, which the barrier for electrons subtracts, is unchecked, as are the density, the permittivity and the bonds.", "properties": {}}, "caveats": ["The potential feels no long-range field, and it sets where the ions near the interface end up, and so the interface's dipole. Melting eight pairs again in r²SCAN moved their mean barriers by up to 0.7 eV, and the standard errors leave that out.", "A stack has a gap if r²SCAN gives it over 0.3 eV at its one k-point. The others are averaged in, and the mean is unsound if they are the majority.", "By our own rule, a cell is partly crystallised if its cations' strongest Bragg peak is over half a perfect crystal's. Glassy ones have 0.15 to 0.4 of it, and some lie between.", "The hybrid's gaps of these glasses can miss those of real films by about 2 eV either way. Silica's is 9.9 eV against a measured 8.9 (Afanas'ev and Stesmans, 2000)."], "this_stack": {"electron_barrier_ev": 2.062, "hole_barrier_ev": 3.91, "r2scan_gap_at_one_k_point_ev": 1.181}, "mean_of_all_stacks": {"electron_barrier_ev": 2.269, "hole_barrier_ev": 3.703, "percent_with_a_gap": 90.0}, "partly_crystallised": false, "strongest_bragg_peak_of_the_cations": 0.206, "mean_atom_of_the_channel_faces": {"bonds_to_insulator_anions": 2.062, "bonds_to_insulator_cations": 0.125, "bonds_along_the_face": 0.0, "share_with_under_four_bonds": 0.0}, "largest_force_left_ev_angstrom": 0.076, "quench_ps": 14.1, "structure_from_learned_potential": {"lattice_angstrom": [[11.106, 0.0, 0.0], [0.0, 11.106, 0.0], [0.0, 0.0, 31.285]], "sites_fractional": [["Si", 0.0399, 0.0316, 0.444], ["Ge", 0.2392, 0.2534, 0.4415], ["Si", 0.0001, 0.5247, 0.4419], ["Ge", 0.2179, 0.7348, 0.4443], ["Si", 0.5122, 0.0272, 0.4497], ["Ge", 0.7232, 0.2366, 0.4402], ["Si", 0.5441, 0.5168, 0.4454], ["Ge", 0.7447, 0.7346, 0.4396], ["Si", 0.1137, 0.3846, 0.4005], ["Ge", 0.3819, 0.1304, 0.4009], ["Si", 0.1212, 0.8806, 0.398], ["Ge", 0.3846, 0.6233, 0.4062], ["Si", 0.6191, 0.3776, 0.3955], ["Ge", 0.8841, 0.1264, 0.4026], ["Si", 0.6145, 0.8819, 0.4043], ["Ge", 0.8761, 0.6251, 0.3926], ["Si", 0.001, 0.2532, 0.3558], ["Ge", 0.2524, 0.0043, 0.3558], ["Si", 0.0044, 0.7537, 0.3534], ["Ge", 0.2501, 0.5033, 0.3576], ["Si", 0.5003, 0.2493, 0.3539], ["Ge", 0.7485, 0.0001, 0.3581], ["Si", 0.5015, 0.7521, 0.358], ["Ge", 0.7464, 0.4983, 0.3523], ["Si", 0.1223, 0.125, 0.3106], ["Ge", 0.3778, 0.375, 0.3106], ["Si", 0.1223, 0.625, 0.3106], ["Ge", 0.3778, 0.875, 0.3106], ["Si", 0.6223, 0.125, 0.3106], ["Ge", 0.8778, 0.375, 0.3106], ["Si", 0.6223, 0.625, 0.3106], ["Ge", 0.8778, 0.875, 0.3106], ["Si", 0.0027, 0.0, 0.2662], ["Ge", 0.2472, 0.25, 0.2662], ["Si", 0.0027, 0.5, 0.2662], ["Ge", 0.2472, 0.75, 0.2662], ["Si", 0.5027, 0.0, 0.2662], ["Ge", 0.7472, 0.25, 0.2662], ["Si", 0.5027, 0.5, 0.2662], ["Ge", 0.7472, 0.75, 0.2662], ["Si", 0.1223, 0.375, 0.2219], ["Ge", 0.3778, 0.125, 0.2219], ["Si", 0.1223, 0.875, 0.2219], ["Ge", 0.3778, 0.625, 0.2219], ["Si", 0.6223, 0.375, 0.2219], ["Ge", 0.8778, 0.125, 0.2219], ["Si", 0.6223, 0.875, 0.2219], ["Ge", 0.8778, 0.625, 0.2219], ["Si", 0.0027, 0.25, 0.1775], ["Ge", 0.2472, 0.0, 0.1775], ["Si", 0.0027, 0.75, 0.1775], ["Ge", 0.2472, 0.5, 0.1775], ["Si", 0.5027, 0.25, 0.1775], ["Ge", 0.7472, 0.0, 0.1775], ["Si", 0.5027, 0.75, 0.1775], ["Ge", 0.7472, 0.5, 0.1775], ["Si", 0.1223, 0.125, 0.1331], ["Ge", 0.3778, 0.375, 0.1331], ["Si", 0.1223, 0.625, 0.1331], ["Ge", 0.3778, 0.875, 0.1331], ["Si", 0.6223, 0.125, 0.1331], ["Ge", 0.8778, 0.375, 0.1331], ["Si", 0.6223, 0.625, 0.1331], ["Ge", 0.8778, 0.875, 0.1331], ["Si", 0.0058, 0.9967, 0.0894], ["Ge", 0.2473, 0.2507, 0.0889], ["Si", 0.0004, 0.5013, 0.0878], ["Ge", 0.25, 0.7471, 0.0882], ["Si", 0.5057, 0.9958, 0.0847], ["Ge", 0.7485, 0.2468, 0.0874], ["Si", 0.4982, 0.5059, 0.0912], ["Ge", 0.7451, 0.7484, 0.0867], ["Si", 0.1283, 0.3835, 0.0449], ["Ge", 0.378, 0.1277, 0.0429], ["Si", 0.1182, 0.8682, 0.0435], ["Ge", 0.4099, 0.6552, 0.0461], ["Si", 0.6117, 0.3764, 0.0483], ["Ge", 0.892, 0.126, 0.045], ["Si", 0.6273, 0.8682, 0.0369], ["Ge", 0.8758, 0.6237, 0.0416], ["Si", 0.0217, 0.2453, 0.0018], ["Ge", 0.2245, 0.019, 0.0013], ["Si", 0.9838, 0.7612, 0.9969], ["Ge", 0.2793, 0.5134, 0.0103], ["Si", 0.4715, 0.2853, 0.0022], ["Ge", 0.7867, 0.9825, 0.9997], ["Si", 0.5735, 0.7482, 0.974], ["Ge", 0.7198, 0.5049, 0.0006], ["O", 0.5769, 0.0391, 0.765], ["O", 0.5235, 0.2716, 0.6358], ["O", 0.2912, 0.5608, 0.5326], ["Al", 0.681, 0.0641, 0.5693], ["O", 0.6166, 0.127, 0.4595], ["O", 0.2572, 0.7695, 0.9068], ["O", 0.2793, 0.241, 0.5977], ["Al", 0.2777, 0.7145, 0.5421], ["O", 0.1608, 0.9033, 0.8282], ["Mg", 0.6822, 0.251, 0.8451], ["O", 0.9604, 0.8167, 0.555], ["O", 0.1697, 0.1253, 0.6637], ["O", 0.5378, 0.2488, 0.9566], ["Mg", 0.9941, 0.1268, 0.7444], ["Mg", 0.2658, 0.412, 0.9263], ["Al", 0.8144, 0.7056, 0.8015], ["O", 0.3695, 0.9358, 0.7844], ["O", 0.1282, 0.3165, 0.9123], ["Al", 0.7159, 0.1799, 0.7592], ["O", 0.9025, 0.53, 0.6381], ["O", 0.8993, 0.9428, 0.8503], ["Al", 0.0729, 0.4059, 0.7564], ["Mg", 0.9333, 0.1259, 0.8528], ["Al", 0.759, 0.9579, 0.8268], ["Mg", 0.5959, 0.3312, 0.5289], ["Mg", 0.786, 0.8388, 0.5516], ["O", 0.0287, 0.7252, 0.8757], ["Mg", 0.8909, 0.6702, 0.9065], ["Al", 0.6473, 0.9523, 0.9206], ["O", 0.2969, 0.1605, 0.8263], ["O", 0.5314, 0.8297, 0.6359], ["Mg", 0.3453, 0.8758, 0.7279], ["O", 0.3663, 0.3815, 0.9865], ["O", 0.2058, 0.7893, 0.498], ["Al", 0.4392, 0.2107, 0.5894], ["O", 0.6244, 0.9223, 0.5552], ["O", 0.3254, 0.6891, 0.8016], ["Mg", 0.7899, 0.5865, 0.5174], ["Mg", 0.1388, 0.9541, 0.6808], ["Al", 0.9693, 0.0788, 0.5353], ["O", 0.0425, 0.1137, 0.802], ["O", 0.9753, 0.4653, 0.7179], ["Al", 0.0615, 0.8803, 0.5893], ["Mg", 0.771, 0.6417, 0.6186], ["O", 0.2597, 0.99, 0.9476], ["Mg", 0.7834, 0.5042, 0.8496], ["Mg", 0.2799, 0.2813, 0.7787], ["O", 0.6024, 0.6028, 0.9768], ["Al", 0.8842, 0.3448, 0.514], ["Al", 0.4913, 0.4878, 0.8444], ["O", 0.4182, 0.7829, 0.5518], ["Mg", 0.4643, 0.0304, 0.8254], ["O", 0.4953, 0.6283, 0.8713], ["Al", 0.3089, 0.8392, 0.8233], ["O", 0.195, 0.5447, 0.8796], ["Mg", 0.3255, 0.4251, 0.612], ["O", 0.7242, 0.8382, 0.7883], ["O", 0.9631, 0.7676, 0.7917], ["O", 0.9643, 0.9559, 0.7183], ["Al", 0.4401, 0.6513, 0.7638], ["O", 0.6788, 0.4553, 0.7123], ["O", 0.0239, 0.8809, 0.6427], ["Al", 0.1337, 0.1798, 0.6094], ["Mg", 0.2274, 0.5325, 0.8153], ["O", 0.3256, 0.1975, 0.9115], ["Mg", 0.0604, 0.427, 0.8717], ["O", 0.5787, 0.1788, 0.5577], ["Al", 0.1636, 0.0673, 0.8321], ["O", 0.4985, 0.9963, 0.9335], ["Mg", 0.6106, 0.4296, 0.6566], ["Al", 0.626, 0.8889, 0.7461], ["Al", 0.2586, 0.522, 0.7004], ["O", 0.4159, 0.0261, 0.5909], ["O", 0.4424, 0.7684, 0.9523], ["O", 0.7675, 0.3165, 0.6436], ["O", 0.0809, 0.0452, 0.5769], ["O", 0.0731, 0.4188, 0.8114], ["O", 0.8319, 0.7513, 0.4869], ["O", 0.5012, 0.4466, 0.4883], ["O", 0.9071, 0.4898, 0.8952], ["O", 0.6335, 0.4214, 0.8618], ["O", 0.9745, 0.2227, 0.5146], ["Al", 0.3604, 0.4289, 0.5177], ["O", 0.1485, 0.1234, 0.4532], ["Al", 0.2364, 0.2437, 0.6942], ["O", 0.289, 0.85, 0.6571], ["O", 0.7811, 0.5552, 0.7881], ["O", 0.9234, 0.4791, 0.4836], ["O", 0.3964, 0.9056, 0.8653], ["O", 0.513, 0.7773, 0.7364], ["O", 0.1723, 0.8469, 0.7309], ["Al", 0.6605, 0.4643, 0.7667], ["O", 0.7198, 0.903, 0.7005], ["O", 0.745, 0.0405, 0.9493], ["O", 0.6775, 0.0569, 0.6279], ["Al", 0.4881, 0.116, 0.7231], ["O", 0.6457, 0.9325, 0.8646], ["O", 0.852, 0.2182, 0.7338], ["O", 0.8912, 0.8655, 0.9807], ["O", 0.7327, 0.4244, 0.9506], ["O", 0.936, 0.3061, 0.9677], ["O", 0.5173, 0.181, 0.866], ["O", 0.9963, 0.9764, 0.4893], ["O", 0.5333, 0.543, 0.7888], ["Mg", 0.5417, 0.6906, 0.5854], ["O", 0.8333, 0.2578, 0.8805], ["Al", 0.2371, 0.7101, 0.6354], ["O", 0.4197, 0.41, 0.8949], ["O", 0.8316, 0.4213, 0.5598], ["Mg", 0.6168, 0.7494, 0.8726], ["Al", 0.0181, 0.843, 0.8408], ["Al", 0.9911, 0.5852, 0.6816], ["Al", 0.169, 0.1657, 0.9218], ["Al", 0.6685, 0.9043, 0.6472], ["O", 0.4397, 0.3687, 0.5625], ["O", 0.6554, 0.6048, 0.4619], ["Al", 0.4111, 0.9384, 0.6388], ["O", 0.0952, 0.0875, 0.8825], ["Mg", 0.4904, 0.6758, 0.6706], ["O", 0.7936, 0.8197, 0.6307], ["O", 0.3894, 0.6001, 0.7134], ["O", 0.3623, 0.2094, 0.7287], ["Mg", 0.3722, 0.6365, 0.9146], ["O", 0.1219, 0.1481, 0.979], ["O", 0.0179, 0.2893, 0.6114], ["Al", 0.3748, 0.2721, 0.8609], ["O", 0.1486, 0.6143, 0.6706], ["O", 0.2482, 0.5661, 0.9571], ["O", 0.2684, 0.3869, 0.671], ["Mg", 0.0101, 0.7937, 0.4977], ["Al", 0.1398, 0.6698, 0.912], ["O", 0.7624, 0.1088, 0.8102], ["O", 0.2824, 0.3211, 0.489], ["O", 0.7401, 0.3143, 0.4904], ["O", 0.6612, 0.3126, 0.7852], ["O", 0.6636, 0.7963, 0.9345], ["Al", 0.8584, 0.3567, 0.9235], ["O", 0.4412, 0.0017, 0.689], ["O", 0.1295, 0.2632, 0.7373], ["Al", 0.658, 0.1985, 0.653], ["O", 0.607, 0.5899, 0.635], ["Al", 0.8909, 0.8622, 0.676], ["O", 0.0234, 0.6842, 0.9548], ["Al", 0.8917, 0.3819, 0.6113], ["Al", 0.0241, 0.8196, 0.7425], ["Mg", 0.8314, 0.3682, 0.7037], ["O", 0.2109, 0.4858, 0.7518], ["Al", 0.3604, 0.8871, 0.9209], ["O", 0.0805, 0.6424, 0.4572], ["Al", 0.4695, 0.9319, 0.5455], ["O", 0.3653, 0.3907, 0.8203], ["O", 0.1823, 0.766, 0.5856], ["Mg", 0.5782, 0.4051, 0.9222], ["O", 0.448, 0.9811, 0.4924], ["O", 0.7776, 0.6863, 0.8571], ["Al", 0.4725, 0.1448, 0.9207], ["O", 0.9398, 0.7252, 0.7039], ["O", 0.627, 0.1829, 0.7076], ["O", 0.7087, 0.6747, 0.5611], ["O", 0.3569, 0.6102, 0.6252], ["O", 0.8263, 0.0408, 0.5529]]}, "structure_after_r2scan": {"lattice_angstrom": [[11.106, 0.0, 0.0], [0.0, 11.106, 0.0], [0.0, 0.0, 31.285]], "sites_fractional": [["Si", 0.0411, 0.0291, 0.4441], ["Ge", 0.2386, 0.25, 0.4415], ["Si", 0.0027, 0.5217, 0.4412], ["Ge", 0.221, 0.7322, 0.4442], ["Si", 0.5156, 0.0257, 0.4495], ["Ge", 0.7254, 0.236, 0.4403], ["Si", 0.5443, 0.5136, 0.4453], ["Ge", 0.745, 0.7313, 0.4394], ["Si", 0.1159, 0.3809, 0.4003], ["Ge", 0.3827, 0.1294, 0.4012], ["Si", 0.1227, 0.8776, 0.3982], ["Ge", 0.3857, 0.6219, 0.4067], ["Si", 0.6208, 0.3751, 0.3955], ["Ge", 0.8852, 0.1256, 0.4032], ["Si", 0.6171, 0.8796, 0.4048], ["Ge", 0.8764, 0.6232, 0.3926], ["Si", 0.0004, 0.2523, 0.3555], ["Ge", 0.2523, 0.0033, 0.3556], ["Si", 0.0042, 0.753, 0.3532], ["Ge", 0.2506, 0.5023, 0.3574], ["Si", 0.5, 0.2488, 0.3537], ["Ge", 0.7489, 0.9996, 0.358], ["Si", 0.5012, 0.7517, 0.3579], ["Ge", 0.7459, 0.4971, 0.3519], ["Si", 0.1223, 0.125, 0.3106], ["Ge", 0.3778, 0.375, 0.3106], ["Si", 0.1223, 0.625, 0.3106], ["Ge", 0.3778, 0.875, 0.3106], ["Si", 0.6223, 0.125, 0.3106], ["Ge", 0.8778, 0.375, 0.3106], ["Si", 0.6223, 0.625, 0.3106], ["Ge", 0.8778, 0.875, 0.3106], ["Si", 0.0027, 0.0, 0.2662], ["Ge", 0.2472, 0.25, 0.2662], ["Si", 0.0027, 0.5, 0.2662], ["Ge", 0.2472, 0.75, 0.2662], ["Si", 0.5027, 0.0, 0.2662], ["Ge", 0.7472, 0.25, 0.2662], ["Si", 0.5027, 0.5, 0.2662], ["Ge", 0.7472, 0.75, 0.2662], ["Si", 0.1223, 0.375, 0.2219], ["Ge", 0.3778, 0.125, 0.2219], ["Si", 0.1223, 0.875, 0.2219], ["Ge", 0.3778, 0.625, 0.2219], ["Si", 0.6223, 0.375, 0.2219], ["Ge", 0.8778, 0.125, 0.2219], ["Si", 0.6223, 0.875, 0.2219], ["Ge", 0.8778, 0.625, 0.2219], ["Si", 0.0027, 0.25, 0.1775], ["Ge", 0.2472, 0.0, 0.1775], ["Si", 0.0027, 0.75, 0.1775], ["Ge", 0.2472, 0.5, 0.1775], ["Si", 0.5027, 0.25, 0.1775], ["Ge", 0.7472, 0.0, 0.1775], ["Si", 0.5027, 0.75, 0.1775], ["Ge", 0.7472, 0.5, 0.1775], ["Si", 0.1223, 0.125, 0.1331], ["Ge", 0.3778, 0.375, 0.1331], ["Si", 0.1223, 0.625, 0.1331], ["Ge", 0.3778, 0.875, 0.1331], ["Si", 0.6223, 0.125, 0.1331], ["Ge", 0.8778, 0.375, 0.1331], ["Si", 0.6223, 0.625, 0.1331], ["Ge", 0.8778, 0.875, 0.1331], ["Si", 0.005, 0.9968, 0.0895], ["Ge", 0.2479, 0.2503, 0.0889], ["Si", 0.0009, 0.5, 0.0881], ["Ge", 0.25, 0.7473, 0.0886], ["Si", 0.5051, 0.9953, 0.085], ["Ge", 0.7493, 0.2467, 0.0881], ["Si", 0.4978, 0.5061, 0.0912], ["Ge", 0.7458, 0.747, 0.0868], ["Si", 0.1291, 0.3834, 0.0448], ["Ge", 0.378, 0.1265, 0.0425], ["Si", 0.1187, 0.8679, 0.0436], ["Ge", 0.4105, 0.6572, 0.0457], ["Si", 0.6128, 0.3751, 0.0489], ["Ge", 0.8919, 0.1277, 0.0451], ["Si", 0.6264, 0.8671, 0.0374], ["Ge", 0.8766, 0.6209, 0.0415], ["Si", 0.0228, 0.2455, 0.002], ["Ge", 0.2243, 0.0186, 0.0011], ["Si", 0.983, 0.7615, 0.9978], ["Ge", 0.2808, 0.5134, 0.0112], ["Si", 0.4725, 0.2846, 0.0029], ["Ge", 0.7858, 0.9825, 0.001], ["Si", 0.5738, 0.7488, 0.9748], ["Ge", 0.7196, 0.5035, 0.0011], ["O", 0.5712, 0.0312, 0.7664], ["O", 0.5284, 0.2628, 0.6361], ["O", 0.2942, 0.5536, 0.5345], ["Al", 0.6841, 0.0545, 0.5701], ["O", 0.6168, 0.1287, 0.4607], ["O", 0.2565, 0.7694, 0.9085], ["O", 0.2828, 0.2332, 0.5981], ["Al", 0.2814, 0.7079, 0.5426], ["O", 0.1606, 0.9004, 0.8305], ["Mg", 0.6832, 0.2495, 0.8446], ["O", 0.9658, 0.8087, 0.5545], ["O", 0.1737, 0.1187, 0.664], ["O", 0.5375, 0.2476, 0.9573], ["Mg", 1.0, 0.1243, 0.7428], ["Mg", 0.2664, 0.4114, 0.9267], ["Al", 0.8149, 0.7051, 0.8016], ["O", 0.3579, 0.9406, 0.7851], ["O", 0.1269, 0.3172, 0.9139], ["Al", 0.7258, 0.1855, 0.7586], ["O", 0.9058, 0.5218, 0.6399], ["O", 0.8995, 0.9431, 0.8512], ["Al", 0.0778, 0.4, 0.7567], ["Mg", 0.9375, 0.1258, 0.8516], ["Al", 0.7604, 0.9588, 0.8268], ["Mg", 0.5917, 0.3154, 0.5258], ["Mg", 0.7924, 0.8341, 0.5497], ["O", 0.0268, 0.7244, 0.8764], ["Mg", 0.8893, 0.6674, 0.9068], ["Al", 0.6485, 0.9523, 0.9209], ["O", 0.2987, 0.1629, 0.8263], ["O", 0.5341, 0.8234, 0.6363], ["Mg", 0.3469, 0.874, 0.729], ["O", 0.3681, 0.3813, 0.9881], ["O", 0.2102, 0.7829, 0.4983], ["Al", 0.4427, 0.2031, 0.5901], ["O", 0.6261, 0.9126, 0.5558], ["O", 0.3265, 0.6874, 0.8016], ["Mg", 0.7955, 0.5804, 0.5165], ["Mg", 0.1411, 0.9473, 0.6806], ["Al", 0.9715, 0.0721, 0.5356], ["O", 0.045, 0.1074, 0.8007], ["O", 0.9801, 0.4639, 0.7195], ["Al", 0.0656, 0.8732, 0.589], ["Mg", 0.7765, 0.6344, 0.6182], ["O", 0.2614, 0.9906, 0.9477], ["Mg", 0.7855, 0.5014, 0.8487], ["Mg", 0.2886, 0.2842, 0.7778], ["O", 0.6041, 0.6038, 0.9786], ["Al", 0.8885, 0.3409, 0.5143], ["Al", 0.4948, 0.4883, 0.8444], ["O", 0.4219, 0.7775, 0.5514], ["Mg", 0.4628, 0.0294, 0.8243], ["O", 0.4976, 0.6275, 0.8719], ["Al", 0.3077, 0.8378, 0.8233], ["O", 0.1956, 0.545, 0.8802], ["Mg", 0.3249, 0.4185, 0.6111], ["O", 0.7253, 0.8375, 0.7895], ["O", 0.9635, 0.7678, 0.7924], ["O", 0.9664, 0.9528, 0.7173], ["Al", 0.4421, 0.6492, 0.764], ["O", 0.6813, 0.454, 0.7109], ["O", 0.0272, 0.8729, 0.6423], ["Al", 0.1376, 0.1722, 0.6097], ["Mg", 0.2294, 0.5309, 0.8154], ["O", 0.3261, 0.199, 0.9121], ["Mg", 0.0619, 0.4265, 0.8719], ["O", 0.5814, 0.1683, 0.558], ["Al", 0.1674, 0.0652, 0.8309], ["O", 0.499, 0.9954, 0.934], ["Mg", 0.6153, 0.4235, 0.6548], ["Al", 0.6268, 0.8864, 0.7472], ["Al", 0.2641, 0.5161, 0.7001], ["O", 0.4184, 0.0189, 0.5913], ["O", 0.4429, 0.7682, 0.953], ["O", 0.7718, 0.3102, 0.6432], ["O", 0.0837, 0.0382, 0.577], ["O", 0.0761, 0.4169, 0.8116], ["O", 0.8344, 0.7476, 0.4863], ["O", 0.5016, 0.4405, 0.4878], ["O", 0.9078, 0.4882, 0.8954], ["O", 0.6354, 0.4198, 0.8621], ["O", 0.9748, 0.2159, 0.5151], ["Al", 0.3622, 0.423, 0.5177], ["O", 0.1506, 0.1189, 0.4543], ["Al", 0.2417, 0.2378, 0.6941], ["O", 0.2921, 0.8431, 0.6573], ["O", 0.7831, 0.5553, 0.7875], ["O", 0.9276, 0.474, 0.483], ["O", 0.3986, 0.9018, 0.8652], ["O", 0.5116, 0.7783, 0.74], ["O", 0.1736, 0.8434, 0.7313], ["Al", 0.6633, 0.4653, 0.7654], ["O", 0.7206, 0.8979, 0.7018], ["O", 0.7448, 0.0402, 0.9505], ["O", 0.6823, 0.0494, 0.6285], ["Al", 0.4927, 0.1104, 0.7236], ["O", 0.6484, 0.9342, 0.8652], ["O", 0.861, 0.2225, 0.7337], ["O", 0.8898, 0.8654, 0.9825], ["O", 0.7334, 0.4252, 0.9507], ["O", 0.934, 0.3046, 0.9685], ["O", 0.5182, 0.1811, 0.8667], ["O", 0.9983, 0.9718, 0.4894], ["O", 0.5366, 0.5419, 0.7889], ["Mg", 0.5565, 0.6964, 0.5831], ["O", 0.8347, 0.2563, 0.8805], ["Al", 0.2376, 0.7038, 0.6361], ["O", 0.4205, 0.4103, 0.8956], ["O", 0.8422, 0.4195, 0.5602], ["Mg", 0.6172, 0.7506, 0.8719], ["Al", 0.0171, 0.8425, 0.8414], ["Al", 0.9944, 0.5819, 0.683], ["Al", 0.1698, 0.1663, 0.9214], ["Al", 0.6709, 0.8975, 0.6487], ["O", 0.4419, 0.3583, 0.5617], ["O", 0.6561, 0.6009, 0.462], ["Al", 0.4137, 0.9323, 0.6393], ["O", 0.0985, 0.0899, 0.8814], ["Mg", 0.4882, 0.6637, 0.667], ["O", 0.7952, 0.8118, 0.632], ["O", 0.3942, 0.596, 0.7135], ["O", 0.3688, 0.2068, 0.7285], ["Mg", 0.3718, 0.6358, 0.9143], ["O", 0.1223, 0.148, 0.9792], ["O", 0.0218, 0.2808, 0.612], ["Al", 0.3767, 0.2726, 0.8611], ["O", 0.1508, 0.6097, 0.6721], ["O", 0.2494, 0.5642, 0.9581], ["O", 0.2719, 0.3809, 0.6708], ["Mg", 0.0135, 0.7891, 0.4968], ["Al", 0.1389, 0.6704, 0.9121], ["O", 0.7641, 0.1086, 0.8089], ["O", 0.2816, 0.3172, 0.4892], ["O", 0.7429, 0.3121, 0.491], ["O", 0.668, 0.3149, 0.7849], ["O", 0.6643, 0.7962, 0.9353], ["Al", 0.8592, 0.3554, 0.9235], ["O", 0.4438, 0.9976, 0.6891], ["O", 0.135, 0.2583, 0.7371], ["Al", 0.6634, 0.1915, 0.6535], ["O", 0.6094, 0.5834, 0.632], ["Al", 0.8944, 0.8564, 0.6758], ["O", 0.0233, 0.6851, 0.9557], ["Al", 0.8975, 0.3753, 0.6114], ["Al", 0.0253, 0.8181, 0.7429], ["Mg", 0.8366, 0.3707, 0.7026], ["O", 0.2189, 0.4764, 0.7519], ["Al", 0.3615, 0.886, 0.9209], ["O", 0.0846, 0.6378, 0.4569], ["Al", 0.4711, 0.9279, 0.5453], ["O", 0.3703, 0.3914, 0.8207], ["O", 0.1863, 0.7594, 0.5858], ["Mg", 0.579, 0.4029, 0.922], ["O", 0.4523, 0.9791, 0.4924], ["O", 0.7776, 0.6839, 0.8572], ["Al", 0.4722, 0.1436, 0.9209], ["O", 0.9419, 0.7214, 0.7047], ["O", 0.6343, 0.1751, 0.7086], ["O", 0.7199, 0.6705, 0.5604], ["O", 0.3538, 0.6, 0.6267], ["O", 0.8289, 0.0302, 0.553]]}, "definitions": "The barrier for holes is the channel's valence edge less the insulator's, and that for electrons is the insulator's conduction edge less the channel's. By our own rule, the glass's valence edge passes over one filled level for every 20 anions, which in oxides usually puts it 0.2 to 0.7 eV under the highest, and with nitrogen can put it further. Its conduction edge passes over up to as many empty levels that are spread over fewer than ten atoms.", "run_times": ["r²SCAN and HSE06 on the channel's crystal in our DFT code (8 atoms): 40 s on 16 vCPUs (AMD EPYC).", "melt, quench and vibrations of the glass with PET-MAD, 6 runs (131 atoms): 1,795 to 3,274 s each on 4 vCPUs (AMD EPYC, Intel Xeon).", "r²SCAN relaxation of the glass in our DFT code, 6 runs (131 atoms): 74 to 202 s each on 16 vCPUs (AMD EPYC, Intel Xeon).", "levels of the glass in our DFT code, once with HSE06 and twice with dielectric-dependent PBE0, 6 runs (131 atoms): 227 to 406 s each on 16 vCPUs (AMD EPYC).", "melt and quench of the insulator on the channel with PET-MAD, 10 runs (249 atoms): 573 to 1,415 s each on 16 vCPUs (AMD EPYC, Intel Xeon).", "r²SCAN relaxation of the stack in our DFT code, 10 runs (249 atoms): 131 to 467 s each on 16 vCPUs (AMD EPYC, Intel Xeon)."]}